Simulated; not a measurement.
{"material": "amorphous SiO₂/largely crystalline HfO₂ with an oxide layer of 75% Ta and 25% Sc", "family": "dipole layers between amorphous silica and largely crystalline hafnia", "design": {"dopant": "Sc", "codopant": "Ta", "share": 75}, "added_cations_1e14_per_cm2": {"Sc": 1.81, "Ta": 5.44}, "method": "Learned potentials made this structure. NEP89 quenched the two films, and PET-MAD relaxed them, and then, with every mass set to 25 u, melted the middle of the stack at 5000 K, held it at 3200 K for 4.5 ps, cooled it to 1400 K in 9 ps and then to 100 K, and relaxed it. r²SCAN at 500 eV (PAW, Γ point, dipole correction) then relaxed it for up to 12 steps, towards 0.12 eV/Å. Atoms tagged 0 stayed where the potentials put them, and those tagged 2 moved as one body. The undoped stacks' and crystalline oxides' values were calculated beforehand in the DFT code, with the same PAW files. A threshold shift is the vacuum step of a blank, which is the same stack with a layer of HfO₂, less this stack's.", "check_against_measurements": "This method missed its check: for six elements, differences between mean shifts were 0.32 V off, where 0.25 was allowed and predicting no change gives 0.44. That supports a large change's direction, and not its size. The other quantities are unchecked. Measured with Sc alone, in other stacks: −0.05 V for a whole film of its oxide, with fixed charge taken out (Adachi et al., ECS Transactions 11(4), 157, 2007).", "limits": "There is no silicon channel, gate metal or fixed charge, and the layer was put at the interface by hand. The potentials have no explicit long-range electrostatics. PET-MAD's energies favour large dipoles more than r²SCAN's do, so it probably exaggerates differences between layers. The slab's free faces can set its gap. The melt's height is fixed by an assumed volume for each oxide, which the added thickness mostly repeats.", "note": "This is one small glass. Its step scatters from glass to glass by 0.6 to 1.2 V, depending on the layer, so only the mean of many is a prediction. A state's shares are as the DFT code divides it among the atoms, and another division would give other shares.", "zero_of_the_shifts": "The blank only adds HfO₂ to HfO₂, which should shift nothing, yet its vacuum step lies 0.26 ± 0.05 V from that of the stack with no layer, for an unknown cause. So the zero of these shifts is unsure by about that much, and those from the blank were mostly more negative than the measured ones. This layer's mean shift is negative from the blank and positive from the stack with no layer, so the calculation doesn't show which way it moves a threshold.", "threshold_shift_of_all_cells_V": {"mean": -0.075, "standard_error": 0.071, "cells": 124, "mean_from_the_stack_with_no_layer": 0.193}, "r2SCAN": {"vacuum_step_hafnia_less_silica_eV": -1.507, "slab_gap_eV": 3.216, "highest_filled_state_shares": {"Si": 0.0, "O": 0.94, "Hf": 0.06, "Sc": 0.0, "Ta": 0.0}, "lowest_empty_state_shares": {"Si": 0.01, "O": 0.36, "Hf": 0.03, "Sc": 0.0, "Ta": 0.6}, "threshold_shift_V": 0.347, "largest_force_left_eV_per_angstrom": 0.112, "dopants": {"Sc": {"effective_coordination_number": 4.19, "oxygen_bond_angstrom": 2.015, "share_of_its_oxygens_on_Si": 0.44, "share_of_its_oxygens_on_Hf": 0.22}, "Ta": {"effective_coordination_number": 5.08, "oxygen_bond_angstrom": 1.94, "share_of_its_oxygens_on_Si": 0.2, "share_of_its_oxygens_on_Hf": 0.7}}, "Si_O_Si_bridges": 42, "oxygens_on_one_Si": 12, "O_O_bonds": 0}, "structure_from_the_learned_potentials": {"cell_angstrom": [10.5, 10.5, 30.0], "elements": "Si Si O O Si O Si O Si Si O O O O O O Si O O Si O O Si O O O O O Si O O O O Si O O Si Si O O Si O Si Si O O Si Si O O O O O O Si O O O O O O O Si O O Si O Si Si O O Si O O O O O O Hf O Hf O O O Hf O O O O O O O Hf O O Hf O O O Hf O Hf Hf Hf Hf O Hf O Hf Hf O Hf O O O O O Hf O O Hf Hf O O Hf Hf O O O O O O O O O Hf Hf O O O Hf O Hf Hf O Sc O O O Ta O O O Ta Ta O O Ta O O O O Sc Ta O O O O Ta O", "tags": "01010000111000011101111001001111111001100001110001010110001110011110111022211112211121111122122211112122122121122121211221212111121112221121111211111111111111111111111111", "positions_angstrom": [[4.026, 0.804, 6.267], [9.154, 4.06, 10.748], [7.85, 9.579, 5.421], [6.114, 7.766, 9.98], [6.425, 9.243, 6.178], [7.815, 1.216, 8.635], [9.622, 6.257, 6.096], [5.628, 2.714, 8.914], [5.971, 8.224, 11.535], [2.979, 2.258, 11.094], [4.002, 5.105, 18.078], [0.784, 2.546, 5.576], [5.471, 4.987, 5.627], [0.204, 5.222, 5.396], [9.85, 6.064, 7.715], [4.025, 7.322, 8.622], [7.078, 2.318, 9.529], [2.05, 9.35, 8.898], [6.724, 6.075, 7.688], [5.544, 6.665, 8.913], [10.475, 4.492, 9.9], [3.566, 3.59, 10.355], [2.572, 2.946, 15.12], [9.876, 7.841, 5.749], [8.093, 5.905, 5.586], [5.944, 9.834, 11.724], [2.8, 4.302, 5.515], [1.184, 4.244, 7.589], [8.7, 6.86, 12.096], [6.82, 1.673, 10.969], [1.522, 6.545, 9.015], [2.22, 1.493, 9.856], [7.609, 8.088, 15.279], [4.652, 3.98, 9.227], [5.386, 5.304, 9.792], [3.598, 0.368, 7.8], [8.024, 10.09, 8.544], [2.538, 7.836, 9.287], [7.2, 7.467, 12.26], [4.524, 2.376, 6.111], [1.084, 0.961, 5.879], [5.212, 10.276, 5.794], [9.383, 9.387, 5.991], [9.384, 9.471, 11.329], [9.44, 2.922, 11.817], [4.27, 1.398, 11.646], [1.238, 4.073, 5.977], [2.177, 0.593, 8.589], [4.113, 4.438, 7.768], [8.805, 0.974, 17.934], [6.049, 7.687, 5.78], [4.686, 7.734, 12.403], [2.629, 0.649, 5.398], [8.322, 9.635, 10.088], [5.803, 0.936, 11.96], [6.734, 9.429, 7.781], [9.28, 9.691, 7.596], [1.032, 0.646, 7.467], [8.021, 3.612, 9.672], [1.816, 2.498, 12.15], [2.655, 8.048, 10.916], [10.432, 10.447, 5.298], [4.257, 4.004, 6.21], [8.83, 9.578, 12.951], [8.632, 5.419, 11.452], [3.129, 8.173, 12.431], [0.024, 0.066, 11.34], [0.467, 5.274, 8.609], [2.63, 0.114, 14.555], [9.705, 7.86, 11.296], [2.891, 9.561, 13.297], [6.55, 6.152, 6.094], [5.498, 9.793, 23.89], [7.964, 8.374, 22.548], [2.948, 9.917, 24.004], [1.342, 8.299, 18.36], [1.186, 2.894, 20.351], [0.15, 1.096, 21.954], [10.144, 4.408, 16.779], [10.471, 9.944, 24.047], [9.8, 1.37, 23.694], [0.457, 8.016, 15.14], [0.248, 4.798, 21.922], [1.382, 6.42, 20.215], [9.566, 4.707, 23.561], [7.594, 4.216, 14.032], [4.342, 3.12, 20.279], [6.436, 10.088, 20.26], [1.112, 5.261, 18.011], [6.143, 1.897, 18.561], [3.059, 6.574, 23.931], [7.988, 4.522, 22.377], [4.951, 1.258, 20.025], [0.563, 3.033, 23.84], [8.432, 6.4, 24.022], [6.719, 9.978, 22.321], [3.055, 1.7, 14.229], [1.074, 2.856, 15.712], [5.44, 4.945, 21.944], [8.053, 9.553, 17.856], [5.527, 1.318, 22.085], [10.377, 8.212, 19.783], [4.203, 8.256, 23.442], [1.892, 3.029, 22.315], [2.609, 6.688, 18.541], [2.715, 8.283, 22.028], [1.604, 9.98, 22.397], [5.641, 5.568, 15.595], [4.254, 1.07, 23.695], [7.935, 2.821, 18.372], [3.876, 9.96, 20.209], [9.625, 8.049, 23.599], [0.372, 6.46, 23.903], [6.724, 7.878, 18.362], [2.793, 4.821, 22.087], [6.325, 10.142, 17.091], [5.78, 1.76, 24.702], [10.336, 1.254, 19.63], [9.258, 6.501, 20.22], [8.65, 2.98, 24.403], [6.929, 6.348, 22.504], [0.261, 4.613, 19.839], [8.038, 0.89, 22.973], [6.343, 2.302, 15.899], [4.322, 4.957, 23.596], [5.28, 8.345, 19.775], [9.3, 1.585, 14.342], [1.322, 10.042, 20.258], [9.254, 9.847, 19.707], [3.479, 3.034, 23.765], [0.192, 8.232, 21.941], [6.692, 6.5, 20.372], [4.051, 6.642, 20.009], [5.551, 6.786, 23.878], [2.733, 1.165, 22.173], [1.686, 6.484, 22.333], [5.13, 4.887, 19.922], [8.773, 2.42, 20.122], [6.011, 4.313, 24.382], [10.491, 2.747, 18.07], [10.306, 1.261, 16.327], [5.443, 8.263, 21.826], [5.042, 1.017, 16.734], [6.84, 2.827, 23.463], [9.11, 4.633, 18.675], [0.109, 1.598, 12.603], [1.036, 0.252, 14.84], [9.176, 7.796, 18.129], [2.315, 6.986, 13.23], [7.595, 2.467, 14.515], [6.401, 1.406, 13.404], [8.465, 5.735, 16.684], [6.698, 4.643, 18.652], [9.166, 8.721, 14.604], [1.541, 6.562, 14.863], [1.044, 0.433, 17.879], [9.144, 6.841, 13.672], [2.537, 9.938, 18.706], [3.703, 0.967, 18.3], [3.773, 3.012, 16.302], [8.763, 2.962, 16.305], [3.616, 10.336, 15.813], [7.561, 6.033, 14.992], [7.952, 6.331, 18.781], [2.846, 4.531, 14.672], [3.78, 8.459, 18.241], [9.237, 9.902, 16.126], [0.283, 5.266, 15.059], [4.088, 4.95, 16.214], [2.856, 6.55, 16.281]]}, "structure_after_r2SCAN": {"cell_angstrom": [10.5, 10.5, 30.0], "elements": "Si Si O O Si O Si O Si Si O O O O O O Si O O Si O O Si O O O O O Si O O O O Si O O Si Si O O Si O Si Si O O Si Si O O O O O O Si O O O O O O O Si O O Si O Si Si O O Si O O O O O O Hf O Hf O O O Hf O O O O O O O Hf O O Hf O O O Hf O Hf Hf Hf Hf O Hf O Hf Hf O Hf O O O O O Hf O O Hf Hf O O Hf Hf O O O O O O O O O Hf Hf O O O Hf O Hf Hf O Sc O O O Ta O O O Ta Ta O O Ta O O O O Sc Ta O O O O Ta O", "tags": "01010000111000011101111001001111111001100001110001010110001110011110111022211112211121111122122211112122122121122121211221212111121112221121111211111111111111111111111111", "positions_angstrom": [[4.026, 0.804, 6.267], [9.113, 4.041, 10.654], [7.85, 9.579, 5.421], [6.165, 7.741, 9.904], [6.425, 9.243, 6.178], [7.815, 1.216, 8.635], [9.622, 6.257, 6.096], [5.628, 2.714, 8.914], [6.008, 8.174, 11.452], [2.99, 2.28, 11.067], [4.112, 4.447, 17.898], [0.784, 2.546, 5.576], [5.471, 4.987, 5.627], [0.204, 5.222, 5.396], [9.85, 6.064, 7.715], [4.06, 7.31, 8.525], [7.064, 2.3, 9.523], [2.085, 9.339, 8.912], [6.724, 6.075, 7.688], [5.558, 6.644, 8.867], [10.472, 4.536, 9.919], [3.562, 3.602, 10.326], [2.649, 2.441, 14.895], [9.876, 7.841, 5.749], [8.093, 5.905, 5.586], [5.854, 9.777, 11.624], [2.8, 4.302, 5.515], [1.184, 4.244, 7.589], [8.704, 6.779, 11.953], [6.809, 1.673, 10.98], [1.545, 6.527, 8.918], [2.193, 1.497, 9.86], [8.064, 7.651, 15.467], [4.662, 3.986, 9.216], [5.386, 5.309, 9.784], [3.598, 0.368, 7.8], [8.024, 10.09, 8.544], [2.57, 7.795, 9.192], [7.288, 7.53, 12.19], [4.524, 2.376, 6.111], [1.084, 0.961, 5.879], [5.212, 10.276, 5.794], [9.383, 9.387, 5.991], [9.481, 9.331, 11.253], [9.429, 2.876, 11.679], [4.266, 1.398, 11.604], [1.238, 4.073, 5.977], [2.177, 0.593, 8.589], [4.113, 4.438, 7.768], [8.902, 0.352, 17.878], [6.049, 7.687, 5.78], [4.786, 7.511, 12.291], [2.629, 0.649, 5.398], [8.345, 9.613, 10.09], [5.773, 0.871, 11.914], [6.734, 9.429, 7.781], [9.28, 9.691, 7.596], [1.032, 0.646, 7.467], [8.022, 3.586, 9.556], [1.855, 2.585, 12.141], [2.706, 7.837, 10.815], [10.432, 10.447, 5.298], [4.257, 4.004, 6.21], [9.122, 9.27, 12.939], [8.451, 5.348, 11.332], [3.197, 7.768, 12.308], [0.095, -0.044, 11.244], [0.467, 5.274, 8.609], [2.7, -0.389, 14.45], [9.745, 7.707, 11.104], [2.83, 9.077, 13.2], [6.55, 6.152, 6.094], [5.471, 9.041, 23.776], [7.936, 7.622, 22.434], [2.921, 9.165, 23.89], [1.41, 7.625, 18.267], [1.288, 2.081, 20.23], [0.106, 0.358, 21.832], [10.234, 3.899, 16.61], [10.444, 9.193, 23.932], [9.772, 0.618, 23.58], [0.732, 7.461, 14.995], [0.217, 4.007, 21.772], [1.342, 5.67, 20.077], [9.539, 3.956, 23.447], [7.764, 3.811, 14.022], [4.365, 2.417, 20.136], [6.411, 9.365, 20.163], [1.224, 4.558, 17.858], [6.245, 1.23, 18.532], [3.032, 5.822, 23.817], [7.96, 3.77, 22.263], [4.982, 0.558, 19.91], [0.536, 2.281, 23.726], [8.405, 5.648, 23.907], [6.692, 9.226, 22.206], [2.91, 1.175, 13.956], [1.2, 2.376, 15.606], [5.424, 4.206, 21.819], [8.171, 8.848, 17.547], [5.5, 0.566, 21.971], [10.393, 7.501, 19.678], [4.176, 7.504, 23.328], [1.865, 2.277, 22.2], [2.62, 5.984, 18.431], [2.688, 7.532, 21.914], [1.577, 9.228, 22.283], [5.751, 5.134, 15.448], [4.227, 0.318, 23.58], [8.008, 2.194, 18.182], [3.861, 9.264, 20.144], [9.598, 7.297, 23.484], [0.345, 5.708, 23.788], [6.806, 7.24, 18.229], [2.766, 4.07, 21.973], [6.461, 9.551, 16.888], [5.753, 1.008, 24.588], [10.339, 0.521, 19.553], [9.14, 5.907, 20.188], [8.623, 2.228, 24.288], [6.902, 5.596, 22.39], [0.311, 3.735, 19.665], [8.011, 0.138, 22.859], [6.614, 1.83, 16.016], [4.295, 4.205, 23.482], [5.325, 7.624, 19.651], [9.42, 1.263, 14.072], [1.315, 9.283, 20.175], [9.28, 9.136, 19.545], [3.452, 2.282, 23.651], [0.173, 7.48, 21.842], [6.62, 5.829, 20.232], [4.034, 5.913, 19.892], [5.524, 6.034, 23.764], [2.706, 0.414, 22.059], [1.659, 5.732, 22.219], [5.15, 4.185, 19.784], [8.952, 1.932, 19.974], [5.984, 3.561, 24.268], [10.632, 2.181, 17.992], [10.535, 0.752, 16.351], [5.408, 7.53, 21.712], [5.221, 0.482, 16.636], [6.813, 2.075, 23.349], [9.199, 4.045, 18.492], [0.143, 1.582, 12.39], [1.166, -0.378, 14.975], [9.285, 7.07, 18.0], [2.482, 6.465, 13.02], [7.746, 2.066, 14.473], [6.356, 1.189, 13.406], [8.514, 5.116, 16.528], [6.771, 3.972, 18.56], [9.556, 8.328, 14.523], [1.724, 5.924, 14.637], [1.14, -0.163, 17.875], [9.21, 6.577, 13.5], [2.603, 9.231, 18.654], [3.831, 0.221, 18.155], [3.94, 2.441, 15.975], [8.968, 2.364, 16.207], [3.872, 9.923, 15.536], [7.695, 5.671, 14.898], [7.984, 5.682, 18.694], [2.932, 4.034, 14.485], [3.849, 7.772, 18.132], [9.431, 9.522, 16.006], [0.33, 4.771, 14.856], [4.231, 4.413, 16.041], [2.942, 5.949, 16.134]]}, "run_times": ["melt and quench of 2 cells with the learned potential PET-MAD, 64 runs (170 atoms): 2,195 to 5,505 s each on 4 vCPUs (AMD EPYC, Intel Xeon).", "r²SCAN relaxation, 126 runs (170 atoms): 146 to 971 s each on 16 vCPUs (AMD EPYC, Intel Xeon).", "HSE06 single point, 4 runs (170 atoms): 446 to 531 s each on 16 vCPUs (AMD EPYC)."]}